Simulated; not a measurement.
{"formula": "Rb2OSeCl4", "space_group": "Cmcm", "property": "relaxed structure and formation energy", "method": {"name": "r²SCAN+rVV10", "program": "dft"}, "notes": ["A learned potential took the relaxation's first steps, and DFT finished it. No distortion of lower symmetry was looked for, except any that an order of spins or orbitals brings, so the crystal may be unstable against one.", "The hull is built from a list of measured and predicted phases of these elements, in the same method. Most of those were relaxed by a learned potential and then loosely by DFT, which in a few left the potential's cell as it was.", "A label such as Rb1 counts that element's sites, in the structure's order.", "The formation energy is relative to bcc Rb, O₂ molecules, trigonal Se and Cl₂ molecules.", "Our list of phases has no other structure of this formula, so none was compared.", "The gap of a halide in r²SCAN+rVV10 is typically 25 to 35% too narrow, by our tests."], "values": {"formation_energy_eV_per_atom": -1.483, "energy_above_hull_meV_per_atom": 20, "cohesive_energy_eV_per_atom": 3.04, "band_gap_eV": 3.29, "gap_is_direct": false, "least_direct_gap_eV": 3.44, "density_g_per_cm3": 3.04, "volume_Å3_per_atom": 27.86, "magnetic_order": "none", "dimensions_of_bonding": 3, "is_polar": false, "nearest_neighbours_Å": {"O–Se": 1.6, "Se–Cl": 2.51, "Rb–O": 3.24, "Rb–Cl": 3.28}, "neighbours": {"Rb1": "1 O at 3.24 Å and 8 Cl (4 at 3.28 and 4 at 3.45 Å)", "Rb2": "8 Cl at 3.36 Å and 2 O at 3.65 Å [2 more O at 4.09 Å]", "O": "1 Se at 1.60 Å and 3 Rb (1 at 3.24 and 2 at 3.65 Å)", "Se": "1 O at 1.60 Å and 4 Cl at 2.51 Å [SeOCl₄ square pyramid]", "Cl": "1 Se at 2.51 Å and 4 Rb (1 at 3.28, 2 at 3.36 and 1 at 3.45 Å)"}, "lowest_mixture_of_other_formulas": [{"formula": "Rb2SeCl6", "space_group": "Fm-3m", "share_of_atoms": 0.562, "formation_energy_eV_per_atom": -1.407, "structure_is_from": "the Materials Project"}, {"formula": "RbCl", "space_group": "Pm-3m", "share_of_atoms": 0.25, "formation_energy_eV_per_atom": -2.282, "structure_is_from": "the Materials Project"}, {"formula": "SeO2", "space_group": "P4_2/mbc", "share_of_atoms": 0.188, "formation_energy_eV_per_atom": -0.753, "structure_is_from": "the Materials Project"}], "energy_above_that_mixture_meV_per_atom": 20}, "structure": {"cell": {"a": 7.279, "b": 15.003, "c": 8.164}, "sites": [["Rb", "4c", 0, 0.033, 0.25], ["Rb", "4c", 0, 0.7314, 0.25], ["O", "4c", 0, 0.2489, 0.25], ["Se", "4c", 0, 0.3558, 0.25], ["Cl", "16h", 0.2442, 0.3774, 0.0369]], "relaxed_in": "r²SCAN+rVV10", "before_relaxation": {"source": "a calculated one, made by putting other elements into a structure from the Materials Project or the Crystallography Open Database and relaxing it with the learned potential PET-OMat", "space_group": "Cmcm", "cell": {"a": 7.362, "b": 16.626, "c": 8.101}, "sites": [["Rb", "4c", 0, 0.0217, 0.25], ["Rb", "4c", 0, 0.7367, 0.25], ["O", "4c", 0, 0.2624, 0.25], ["Se", "4c", 0, 0.3604, 0.25], ["Cl", "16h", 0.2431, 0.3798, 0.0327]]}}, "notes_on_the_results": {"notes": ["The RbCl in the mixture lies 5 meV per atom below its usual form, which is in space group Fm-3m (COD 9009736).", "No moments survive from a start with parallel spins.", "The band gap is indirect, from a point near k = (0.49, 0.1, 0) to Γ. The least direct gap lies at a point near k = (0.43, 0.01, 0). Here k is in the reciprocal axes of the conventional cell."], "on_the_method": {"known_error": "On compounds with a large volume per atom in our tests, it missed measured formation enthalpies by 0.06 eV per atom and volumes by 1.7% on average. Its competing phases and elements may have used any of our builds. Put on one zero, their energies agreed within 0.13 meV per atom in nine of ten, but about one magnetic run in fifty ended in another state."}}, "run_times": {"relaxation_and_ground_state": ["The learned potential PET-MAD, first guess at the structure, which DFT may not use (16 atoms): 12 s on 4 vCPUs (Intel Xeon).", "r²SCAN+rVV10 single point (16 atoms, 3×3×3 k-mesh, spin-polarised): 16 s on 4 vCPUs (AMD EPYC).", "r²SCAN+rVV10 single point (16 atoms, 90 k-points): 8 s on 16 vCPUs (AMD EPYC).", "r²SCAN+rVV10 relaxation (16 atoms, 3×3×3 k-mesh, 8 steps): 12 s on 16 vCPUs (AMD EPYC).", "r²SCAN+rVV10 single point with band energies, 2 runs (16 atoms, 24 k-points): 11 s (bands at 52 k-points) and 11 s (bands at 27 k-points) on 16 vCPUs (AMD EPYC).", "r²SCAN+rVV10 single point with band energies, 2 runs (16 atoms, 24 k-points, bands at 11 k-points): 16 to 19 s each on 4 vCPUs (Intel Xeon).", "Together these used 15 vCPU-minutes."]}}